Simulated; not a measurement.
{"formula": "LaInO3", "space_group": "Pnma", "property": "an insulator's gap by GW with its levels iterated, and r²SCAN's screening held", "method": {"name": "evGW₀, starting from the crystal as relaxed in r²SCAN", "program": "VASP 6.6.1; our DFT code", "as_run": ["evGW₀, by VASP on top of our DFT code's G₀W₀, on the structure that r²SCAN relaxed in our DFT code, without spin–orbit coupling or phonons. The levels in G are iterated, while the orbitals and the screening stay r²SCAN's."], "by_quantity": ["band gap, least direct gap: evGW₀"], "in_general": "The quasiparticle levels are put back into the Green's function until they reproduce themselves, while the orbitals and the screening stay r²SCAN's. That suits s and p semiconductors, and fails where r²SCAN's bands are poor. Spin–orbit coupling and phonons are left out. On nine simple solids it missed measured gaps, with phonons' effect removed, by 0.1 eV on average and 0.4 at worst. Our DFT code calculates the first step and VASP the further cycles. Our own scripts extrapolate the first step in plane waves and k-points, add the cycles' change, and interpolate onto denser bands.", "caveats": ["r²SCAN puts the empty f levels of La among the d levels and mixes the two, which GW on fixed orbitals can't undo. Where those states form the conduction bottom, the gap can come out too wide. In our tests on eleven such crystals, a start from HSE06 gave from 0.7 eV less to 0.5 more than one from r²SCAN, and 0.2 less in the median, where in other wide gaps it gives 0.2 to 0.5 more."]}, "notes": ["evGW₀, by VASP on top of our DFT code's G₀W₀, on the structure that r²SCAN relaxed in our DFT code, without spin–orbit coupling or phonons. The levels in G are iterated, while the orbitals and the screening stay r²SCAN's."], "caution": "Some of these results are doubtful; see the notes after them.", "structure": {"cell": {"a": 5.95, "b": 8.251, "c": 5.735}, "sites": [["La", "4c", 0.0533, 0.25, 0.4845], ["In", "4a", 0, 0, 0], ["O", "4c", 0.4552, 0.25, 0.6129], ["O", "8d", 0.1983, 0.5597, 0.696]], "relaxed_in": "r²SCAN", "starting_structure": "a measured one from the Crystallography Open Database"}, "values": {"band_gap_by_evGW₀_in_eV": 4.92, "least_direct_gap_by_evGW₀_in_eV": 4.92}, "notes_on_the_results": {"notes": ["Band gap by evGW₀: 4.92 eV, direct, at Γ. Other k-points, in another valley or along a flat band, lie so near an edge in energy that whether the gap is direct is too close to tell. Taken at face value, the valence band is 0.04 eV lower at a point near k = (0, 0.33, 0) than at Γ. Here k is in the reciprocal axes of the conventional cell.", "Between the two edge states r²SCAN gives a gap of 3.50 eV, one step of GW from it gives 4.70 and evGW₀ gives 4.92.", "One step keeps only the share Z of the correction, 0.78 at the top and 0.83 at the bottom, and iterating the levels restores part of the rest.", "Convergence: the first step is our DFT code's, extrapolated in its k-mesh and basis, with a remainder that is fitted to higher cutoffs in small cells. What the cycles add to it is VASP's, on 8 k-points with the screening cut off at 100 eV. The numerical error is about ±0.09 eV, its largest part from the first step's extrapolations.", "Spin–orbit coupling changes r²SCAN's gap by under 0.02 eV, which isn't included. r²SCAN puts the empty f levels of La among the d levels and mixes the two, which GW on fixed orbitals can't undo. Where those states form the conduction bottom, the gap can come out too wide. In our tests on eleven such crystals, a start from HSE06 gave from 0.7 eV less to 0.5 more than one from r²SCAN, and 0.2 less in the median, where in other wide gaps it gives 0.2 to 0.5 more."], "on_the_method": {"caveats": ["The numerical error is about ±0.09 eV, its largest part from the first step's extrapolations."], "uncertainty_of_the_calculation": {"band gap": "0.09 eV"}}}, "run_times": {"this_calculation": ["Our DFT code, G₀W₀@r²SCAN quasiparticle energies with their ground state, 4 runs (20 atoms): from 19 s (2 k-points, 723 bands, 100 eV screening cutoff) to 50 s (2 k-points, 1,455 bands, 165 eV screening cutoff) on 4 vCPUs (AMD EPYC), summing to 2.5 min.", "Our DFT code, G₀W₀@r²SCAN quasiparticle energies with their ground state, 2 runs (20 atoms): 30 s (3×3×3 k-mesh, 723 bands, 100 eV screening cutoff) and 66 s (2 k-points, 2,780 bands, 260 eV screening cutoff) on 16 vCPUs (AMD EPYC).", "Our DFT code, r²SCAN single point with band energies (20 atoms, 36 k-points, bands at 8 k-points): 12 s on 4 vCPUs (AMD EPYC).", "Our DFT code, r²SCAN+SOC single point with band energies (20 atoms, 36 k-points, with a search for the band edges over many further k-points): 24 s on 16 vCPUs (AMD EPYC)."]}}